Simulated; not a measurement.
{"formula": "RbCu2AuS2", "space_group": "C2/m", "property": "relaxed structure and formation energy", "method": {"name": "r²SCAN+rVV10", "program": "dft"}, "notes": ["A learned potential took the relaxation's first steps, and DFT finished it. No distortion of lower symmetry was looked for, except any that an order of spins or orbitals brings, so the crystal may be unstable against one.", "The values with spin–orbit coupling rest on a further run, with no atom moved. All the others leave it out.", "The hull is built from a list of measured and predicted phases of these elements, in the same method. Most of those were relaxed by a learned potential and then loosely by DFT, which in a few left the potential's cell as it was.", "In our tests the cohesive energies of 22 transition metals missed by 0.4 eV per atom on average, and a compound carries its elements' errors in proportion.", "The formation energy is relative to bcc Rb, fcc Cu, fcc Au and orthorhombic S₈.", "Our list of phases has no other structure of this formula, so none was compared.", "r²SCAN+rVV10 puts Cu's and Ag's filled d levels too high, so such a compound's gap is typically 0.6 to 1.1 eV too narrow, and can close."], "structure": {"cell": {"a": 9.725, "b": 5.238, "c": 5.763, "beta": 90.92}, "sites": [["Rb", "2a", 0, 0, 0], ["Cu", "4f", 0.25, 0.25, 0.5], ["Au", "2d", 0, 0.5, 0.5], ["S", "4i", 0.3228, 0, 0.7738]], "relaxed_in": "r²SCAN+rVV10", "before_relaxation": {"source": "a guess, made by putting other elements into another crystal's structure, and relaxing or resizing it with learned potentials", "space_group": "C2/m", "cell": {"a": 9.846, "b": 5.28, "c": 5.897, "beta": 90.69}, "sites": [["Rb", "2a", 0, 0, 0], ["Cu", "4f", 0.25, 0.25, 0.5], ["Au", "2d", 0, 0.5, 0.5], ["S", "4i", 0.3238, 0, 0.7656]]}}, "values": {"formation_energy_eV_per_atom": -0.554, "energy_above_hull_meV_per_atom": 39, "cohesive_energy_eV_per_atom": 3.73, "band_gap_eV": 1.38, "gap_is_direct": false, "least_direct_gap_eV": 1.76, "density_g_per_cm3": 5.36, "volume_Å3_per_atom": 24.46, "magnetic_order": "none", "formation_energy_with_spin_orbit_eV_per_atom": -0.549, "band_gap_with_spin_orbit_eV": 1.31, "least_direct_gap_with_spin_orbit_eV": 1.66, "dimensions_of_bonding": 3, "is_polar": false, "nearest_neighbours_Å": {"Cu–S": 2.16, "Au–S": 2.36, "Rb–S": 3.38}, "neighbours": {"Rb": "6 S (4 at 3.38 and 2 at 3.42 Å)", "Cu": "2 S at 2.16 Å (180° apart), 2 Cu at 2.62 Å and 2 Au at 2.76 Å", "Au": "2 S at 2.36 Å (180° apart) and 4 Cu at 2.76 Å", "S": "2 Cu at 2.16 Å, 1 Au at 2.36 Å and 3 Rb (2 at 3.38 and 1 at 3.42 Å) [SCu₂AuRb₃ octahedron, angles 75 to 109°]"}, "shortest_distances_of_other_pairs_Å": {"Rb–Au": 3.89, "Rb–Cu": 3.96}, "lowest_mixture_of_other_formulas": [{"formula": "RbCu2S2", "space_group": "I4/mmm", "share_of_atoms": 0.833, "formation_energy_eV_per_atom": -0.711, "structure_is_by_analogy": true}, {"formula": "Au", "share_of_atoms": 0.167}], "energy_above_that_mixture_meV_per_atom": 39}, "notes_on_the_results": {"notes": ["The relaxed crystal is itself among the listed phases, one built by analogy with a form of CsCu₂AuS₂.", "No moments survive from a start with parallel spins.", "The band gap is indirect, from the zone-boundary point k = (0, 0, 0.5) to Γ. The least direct gap lies at Γ. Here k is in the reciprocal axes of the conventional cell."], "on_the_method": {"known_error": "On compounds with a large volume per atom in our tests, it missed measured formation enthalpies by 0.06 eV per atom and volumes by 1.7% on average. Its competing phases and elements may have used any of our builds. Put on one zero, their energies agreed within 0.13 meV per atom in nine of ten, but about one magnetic run in fifty ended in another state."}}, "run_times": {"relaxation_and_ground_state": ["The learned potential PET-MAD, first guess at the structure, which DFT may not use (6 atoms): 9 s on 4 vCPUs (Intel Xeon).", "r²SCAN+rVV10 single point, 3 runs (6 atoms): from 5 s (48 k-points) to 23 s (288 k-points) on 4 vCPUs, summing to 39 s.", "r²SCAN+rVV10 relaxation (6 atoms, 60 k-points, 7 steps): 22 s on 4 vCPUs (AMD EPYC).", "r²SCAN+rVV10 single point with band energies, 2 runs (6 atoms, 60 k-points): 7 s (bands at 10 k-points) and 11 s (bands at 114 k-points) on 4 vCPUs.", "r²SCAN+rVV10+SOC single point with band energies (6 atoms, 48 k-points, bands at 11 k-points): 8 s on 16 vCPUs (Intel Xeon).", "Together these used 8.0 vCPU-minutes."]}}